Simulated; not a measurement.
{"formula": "NaCd4P3", "space_group": "R-3m", "property": "barrier to an ion's migration", "of": {"ion": "P", "charge": -3, "mechanism": "vacancy", "path": "the easiest"}, "method": {"name": "r²SCAN in a supercell, on paths from nudged elastic bands in the learned potential PET-MAD", "program": "The DFT code, with UPET 0.3.1 and ASE 3.30 for the paths", "known_error": "Ions with a charge of over 2, whose supercells err more, weren't tested against measurements, but plain r²SCAN missed 15 measured barriers of other vacancies by 0.12 eV on average."}, "caution": "Some of these results are doubtful; see the notes after them.", "values": {"barrier_eV": null}, "structure": {"cell": {"a": 4.346, "c": 33.447}, "sites": [["Na", "3a", 0, 0, 0], ["Cd", "6c", 0, 0, 0.2005], ["Cd", "6c", 0, 0, 0.4018], ["P", "3b", 0, 0, 0.5], ["P", "6c", 0, 0, 0.278]], "relaxed_in": "r²SCAN", "starting_structure": "a calculated one from the Open Quantum Materials Database"}, "ground_state": {"method": "r²SCAN", "program": "dft", "energy_above_hull_meV_per_atom": 0, "magnetic_order": "none"}, "notes_on_the_results": {"notes": ["No barrier is given, since with the charge of P as a simple ion, the vacancy's supercell has no gap left, so either that isn't its charge or the supercell is too small.", "The search ran in the learned potential PET-MAD, in a supercell of 128 atoms that repeats every 15.0 Å, with the crystal's lattice held. The vacancy is made by removing P³⁻, against a uniform background charge. A real vacancy may take a lower charge than that.", "In PET-MAD the perfect supercell is slightly unstable: relaxed from small random shifts, its atoms end up to 0.31 Å from their sites, and its energy falls by 1.2 meV per atom, or 0.16 eV in all. The hops are those of the distorted supercell, with one of each kind standing for the rest.", "As the potential relaxes it in this supercell, without DFT, the vacancy is lowest at P1. It is 0.02 eV higher at P2. In r²SCAN, P2 is the lowest, and P1 is 0.26 eV higher.", "Energies are counted from the vacancy's lowest form, and the potential's values, in the same supercell, are in brackets. Those values and all of the potential's other figures below come from structures that the potential relaxed and DFT didn't. The vacancy's hop calculated in r²SCAN is one from P1 to P1, of 4.35 Å along a, with its saddle at 2.18 eV (1.42).", "DFT's steps broke off before they had settled the saddle at 2.18 eV, so that energy is only the last step's, and is no result. The potential's own energies, on structures that it relaxed and DFT didn't, give 1.42 eV in this supercell. Taken as they stand, DFT's give a path in the ab plane at 2.18 eV. That figure comes from a run that broke down, so it is no result.", "In the supercell the potential has 1.42 eV for the saddle that limits its own easiest path, and on the same structures, with no atom moved, a second potential, PET-OMat, has 1.17 eV.", "The remaining notes are on the crystal's structure and ground state.", "In r²SCAN, a gap as narrow as this crystal's is often half the real one, or less."]}, "run_times": {"this_property": ["The learned potential PET-MAD, relaxations and nudged elastic bands for a vacancy's hops, then single points of the smaller cell in PET-OMat (127 atoms, at least 5 paths, minima and saddles relaxed again with 255 atoms): 18 min on 16 vCPUs (AMD EPYC).", "The learned potential PET-MAD, finite-difference Hessian to precondition DFT's steps, 3 runs (127 atoms): 1.7 to 1.9 min each on 4 vCPUs (Intel Xeon), summing to 5.6 min.", "r²SCAN single point, 18 runs (127 atoms, 4 k-points, charged cell): 58 s to 2.8 min each on 16 vCPUs (Intel Xeon), summing to 31 min.", "Together these used 13 vCPU-hours."]}}